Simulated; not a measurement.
{"formula": "Ca3AuAl3Sn2", "space_group": "P-62m", "property": "Mössbauer parameters", "of": {"nucleus": "197Au"}, "method": {"name": "r²SCAN", "program": "dft", "known_error": "Those of linear gold(I) were 11 to 38% too small, and those of square-planar gold(III) up to 1.9 mm/s off, most of all where the measured one is near zero."}, "notes": ["Spin–orbit coupling is left out, which can move the gradients at and beside Au and Sn. In our tests it moved some heavy elements' by next to nothing, and Bi's in Bi₂Se₃ by over half.", "The line was fitted to shifts from −1.47 to +2.45 mm/s, so one outside that range may be further off."], "structure": {"cell": {"a": 7.298, "c": 4.494}, "sites": [["Ca", "3f", 0.4145, 0, 0], ["Au", "1a", 0, 0, 0], ["Al", "3g", 0.7744, 0, 0.5], ["Sn", "2d", "1/3", "2/3", 0.5]], "relaxed_in": "r²SCAN", "starting_structure": "a calculated one from the Alexandria database"}, "values": {"sites": {"Au": {"isomer_shift_mm_per_s": null, "quadrupole_splitting_mm_per_s": -0.11, "Vzz_1e21_V_per_m2": -1.04, "asymmetry": 0, "Vzz_axis": "along c"}}}, "ground_state": {"method": "r²SCAN", "program": "dft", "energy_above_hull_meV_per_atom": 16, "magnetic_order": "none"}, "notes_on_the_results": {"notes": ["The parameters are for atoms at rest. Velocities are for the γ ray of 77.3 keV. The splitting has the sign of eQVzz, for the ground level's tabulated quadrupole moment Q of +547 mb (Stone, IAEA, INDC(NDS)-0833, 2021).", "At Au the isomer shift comes out as +3.97 mm/s.", "At Au, a coarser mesh of k-points changes the quadrupole splitting by 0.01 mm/s.", "By Löwdin's projections in the DFT code, Au's d orbitals hold 9.53 electrons, and dxy + dx²−y² − (dxz + dyz)/2 − dz² is +0.09, with z along the axis of Vzz. These counts move charge from anions to cations, so they compare only between sites with like neighbours, and to about 0.03 electron. A positive imbalance makes Vzz more positive, but uneven p orbitals, which aren't counted, often outweigh it.", "The isomer shift is against a source in Pt, from the density at the nucleus by a straight line that is fitted to the measured shifts of 12 sites. It misses those by nearly a fifth of their range, so the shift isn't given as a value."]}, "run_times": {"this_property": ["r²SCAN single point with electric field gradients (9 atoms, 2,178 k-points): 76 s on 4 vCPUs (Intel Xeon).", "r²SCAN single point with electric field gradients on a coarser k-mesh as a check (9 atoms, 1,134 k-points): 45 s on 4 vCPUs (Intel Xeon).", "r²SCAN single point (9 atoms, 539 k-points): 22 s on 4 vCPUs (AMD EPYC).", "Together these used 9.5 vCPU-minutes."]}}